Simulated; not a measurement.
{"formula": "Ba2OIF", "space_group": "Cmme", "property": "electric field gradients and quadrupole couplings", "method": {"name": "r²SCAN+rVV10", "program": "dft", "known_error": "In our tests on 74 crystals, 83 quadrupole couplings of various elements lay typically 10% from the measured ones, and within 25% four times in five, though small ones can be far off."}, "notes": ["The gradients are for atoms at rest. Vzz is the tensor's principal value of largest size. A coupling is the size of eQVzz/h, for the isotope's tabulated quadrupole moment Q (Stone, IAEA, INDC(NDS)-0833, 2021).", "Spin–orbit coupling is left out, which can move the gradients at and beside I. In our tests it moved some heavy elements' by next to nothing, and Bi's in Bi₂Se₃ by over half.", "The remaining notes are on the crystal's structure and ground state.", "The gap in r²SCAN+rVV10 is typically 20 to 30% too narrow, by our tests."], "structure": {"cell": {"a": 6.297, "b": 14.057, "c": 6.308}, "sites": [["Ba", "8m", 0, 0.0895, 0.2281], ["O", "4a", 0.25, 0, 0], ["I", "4g", 0, 0.25, 0.7464], ["F", "4b", 0.25, 0, 0.5]], "relaxed_in": "r²SCAN+rVV10", "starting_structure": "a calculated one, made by putting other elements into a structure from the Materials Project or the Crystallography Open Database and relaxing it with the learned potential PET-OMat"}, "values": {"sites": {"Ba": {"Vzz_1e21_V_per_m2": 11.3, "asymmetry": 0.03, "isotope": "137Ba", "quadrupole_coupling_size_MHz": 64.5, "highest_NQR_line_MHz": 32.3}, "O": {"Vzz_1e21_V_per_m2": 0.98, "asymmetry": 0.78, "isotope": "17O", "quadrupole_coupling_size_MHz": 0.609, "highest_NQR_line_MHz": 0.167}, "I": {"Vzz_1e21_V_per_m2": -2.93, "asymmetry": 0.21, "Vzz_axis": "along b", "isotope": "127I", "quadrupole_coupling_size_MHz": 48.7, "highest_NQR_line_MHz": 14.5}, "F": {"Vzz_1e21_V_per_m2": -0.34, "asymmetry": 0.56}}}, "ground_state": {"method": "r²SCAN+rVV10", "program": "dft", "energy_above_hull_meV_per_atom": 0, "magnetic_order": "none"}, "notes_on_the_results": {"notes": ["By Löwdin's projections, I's p orbital along the axis of Vzz holds 1.78 electrons, and the two across it 1.79 each on average. These counts move charge from anions to cations, so they compare only between sites with like neighbours, and to about 0.03 electron. In our tests an imbalance of under 0.2 electron followed the gradient poorly."]}, "run_times": {"this_property": ["r²SCAN+rVV10 single point with electric field gradients (10 atoms, 144 k-points): 36 s on 4 vCPUs (Intel Xeon).", "r²SCAN+rVV10 single point (10 atoms, 144 k-points): 39 s on 4 vCPUs (Intel Xeon).", "Together these used 5.0 vCPU-minutes."]}}